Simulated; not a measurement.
{"formula": "CsCdPuTe3", "space_group": "Cmcm", "property": "effective masses", "method": {"name": "r²SCAN+rVV10 without spin–orbit coupling or phonons, as the bare bands' conductivity masses, averaged over each edge's carriers at 300 K", "program": "The DFT code and BoltzTraP2 26.3.1", "known_error": "We have no test on magnets or on bands as narrow as its electrons', whose masses depend strongly on the functional, and whose real carriers often hop as small polarons."}, "notes": ["A carrier's mass is the harmonic mean over directions.", "The distance to the next band is the least at one k-point, among the states within 0.1 eV of the edge.", "A density-of-states mass is that of one band with both spins which would hold as many carriers.", "The moments are held in their order, which a real crystal may have lost at 300 K. Another order, even of nearly the same energy, can halve or double a heavy mass.", "Values are capped at 50 mₑ. A heavier mass is only rough, and the interpolation's noise can make it far too light.", "In reality an actinide's 5f bands are much changed by spin–orbit coupling and by correlation, which are left out, so the figures for any edge that is made of them are only a rough guide.", "Coordinates of k are in the reciprocal axes of the conventional cell.", "The remaining notes are on the crystal's structure and ground state.", "A partly filled 5f shell has several states in r²SCAN, and a calculation can end in one that is up to 0.1 eV per atom above the lowest, with another gap and another ranking of the magnetic orders.", "r²SCAN+rVV10 can choose the wrong magnetic order, or give one to a crystal that really has none."], "caution": "Some of these results are doubtful; see the notes after them.", "values": {"electron_mass_mₑ": 4.5, "electron_masses_by_direction_mₑ": {"along c": 2.0, "along a": 6.7, "along b": "over 50"}, "electron_density_of_states_mass_mₑ": 4.6, "effective_density_of_conduction_states_at_300_K_per_cm3": 2.5e+20, "conduction_bottom_at": "zone-boundary point k = (0.5, 0.5, 0)", "distance_to_the_next_conduction_band_of_its_spin_eV": 0.01, "distance_to_the_conduction_bottom_of_the_other_spin_eV": 1.24, "hole_mass_mₑ": 0.65, "hole_masses_by_direction_mₑ": {"along c": 0.33, "along a": 0.97, "along b": 1.9}, "hole_density_of_states_mass_mₑ": 0.47, "effective_density_of_valence_states_at_300_K_per_cm3": 8.1e+18, "valence_top_at": "Γ", "distance_to_the_next_valence_band_of_its_spin_eV": 0.18, "distance_to_the_valence_top_of_the_other_spin_eV": 0.64}, "structure": {"cell": {"a": 4.57, "b": 16.676, "c": 11.934}, "sites": [["Cs", "4c", 0, 0.2523, 0.25], ["Cd", "4c", 0, 0.5405, 0.25], ["Pu", "4a", 0, 0, 0], ["Te", "4c", 0, 0.9349, 0.25], ["Te", "8f", 0, 0.3734, 0.549]], "relaxed_in": "r²SCAN+rVV10", "starting_structure": "a calculated one from the Open Quantum Materials Database"}, "ground_state": {"method": "r²SCAN+rVV10", "program": "dft", "energy_above_hull_meV_per_atom": 0, "magnetic_order": "ferromagnetic", "kind_of_order_is_decided_in_this_method": false}, "notes_on_the_results": {"notes": ["Electrons, whose edge lies at the zone-boundary point k = (0.5, 0.5, 0): 1.97 mₑ along c, 6.67 along a and 470 along b, with a harmonic mean of 4.55. Their density-of-states mass, that of one band with both spins which would hold as many carriers as all their valleys do, is 4.64 mₑ. At the edge's own wavevector, the next band of its spin lies 0.16 eV higher. Among the states within 0.1 eV of the edge, that vertical distance falls to about 0.01 eV. The other spin's edge lies about 1.24 eV higher.", "The gap of these bands, 0.48 eV, is well under HSE06's, 1.75, so their edges may be other states than the real ones, or have other shapes.", "The remaining notes are on the crystal's structure and ground state.", "The ground state's moments on plutonium are the spins alone, without the orbital moments that spin–orbit coupling brings. The real moments on plutonium, and their order, may be quite different, or they may vanish.", "The magnetic order is undecided, since the lowest states are too close to rank with confidence.", "The gap depends on the order: in r²SCAN+rVV10 and on the same k-points, another state, with opposed spins and no net moment, has a gap that is 0.07 eV wider.", "In r²SCAN+rVV10, a gap as narrow as this crystal's is often half the real one, or less."]}, "run_times": {"this_property": ["r²SCAN+rVV10 single point with band energies, 7 runs (12 atoms, 96 k-points, spin-polarised): from 1.7 min (bands at 184 k-points) to 4.4 min (bands at 320 k-points) on 16 vCPUs, summing to 19 min.", "BoltzTraP2, band interpolation and Boltzmann transport (12 atoms, 11 bands, 683 irreducible k-points): 20 s on 4 vCPUs (AMD EPYC).", "Together these used 5.2 vCPU-hours."]}}